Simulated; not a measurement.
{"formula": "FeTiO3", "space_group": "P1", "property": "altermagnetism and spin splitting", "method": {"name": "r²SCAN+U (U = 2.5 eV on Fe and 1.4 eV on Ti)", "program": "dft", "known_error": "Its classing of a given order agreed with a second analysis for all 137 antiferromagnets in our tests, so it is as sure as the calculated order and structure."}, "notes": ["The remaining notes are on the crystal's structure and ground state.", "The crystal's structure is within 0.1 Å of space group P-1.", "In our tests on oxides, the gap in r²SCAN with a U missed measured ones by 0.5 eV on average, and was about as often too wide as too narrow.", "r²SCAN+U can choose the wrong magnetic order, or give one to a crystal that really has none.", "With a U, an order of the d orbitals can distort a crystal far more than it really does."], "caution": "The crystal's structure or ground state is in some doubt; see the notes after the results.", "values": {"is_altermagnet": false, "largest_spin_moment_within_a_sphere_μB": 3.42}, "measured": ["Measured on FeTiO3 (ilmenite, R-3): ordered moment 4 μB (for Fe).", "Measured on FeTiO3 (R-3): ordered moment 4 μB (for Fe, approximate, neutron diffraction)."], "structure": {"cell": {"a": 5.078, "b": 5.108, "c": 5.515, "alpha": 116.76, "beta": 90.01, "gamma": 119.75}, "sites": [["Fe", "1a", 0, 0, 0], ["Fe", "1a", 0.2949, 0.5789, 0.8706], ["Ti", "1a", 0.501, 0.9979, 0.497], ["Ti", "1a", 0.7912, 0.5811, 0.374], ["O", "1a", 0.0818, 0.7764, 0.1919], ["O", "1a", 0.2027, 0.8017, 0.6663], ["O", "1a", 0.426, 0.5145, 0.2059], ["O", "1a", 0.585, 0.4562, 0.6677], ["O", "1a", 0.6946, 0.1242, 0.2058], ["O", "1a", 0.8633, 0.0686, 0.6753]], "relaxed_in": "r²SCAN+U (U = 2.5 eV on Fe and 1.4 eV on Ti)", "starting_structure": "a measured one from the Crystallography Open Database"}, "ground_state": {"method": "r²SCAN+U", "program": "dft", "energy_above_hull_meV_per_atom": 0, "magnetic_order": "antiferromagnetic"}, "notes_on_the_results": {"notes": ["In the calculated order, spins are parallel out to 2.99 Å, and opposed in all of the Fe1–Fe2 pairs at 3.03 Å and in none at 4.11 Å. An element's sites are numbered as they come in the structure. The real crystal's pattern can be another.", "It isn't an altermagnet, since a translation takes one spin's atoms to the other's, which makes the two spins' bands the same at every k-point. None of the orders that were searched is one.", "The remaining notes are on the crystal's structure and ground state.", "The crystal's relaxation began in space group R-3 with 10 atoms in the primitive cell, and didn't keep that symmetry.", "One compound that might be among its lowest competing phases, Fe₁₅Ti₁₃O₄₂ (from the Materials Project, space group P1, with 70 atoms in its primitive cell), went uncalculated, so the energy above the hull may be too low."]}}